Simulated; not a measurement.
{"formula": "As", "space_group": "R-3m", "property": "the elastic constants, and the bulk, shear and Young's moduli", "method": {"name": "small strains, starting from the crystal as relaxed in revPBE", "program": "our DFT code", "run_in": "revPBE", "as_run": ["Our DFT code strained the relaxed crystal, in revPBE."], "by_quantity": ["elastic constant C₁₁, elastic constant C₁₂, elastic constant C₁₃, elastic constant C₃₃, elastic constant C₄₄, elastic constant C₆₆: revPBE; from a calculation that gave no moduli"], "in_general": "The cell is strained slightly along each independent direction, its atoms are relaxed, and the elastic constants are read from the stresses, in the ground state's own method and magnetic order. The moduli are Hill's means for a dense polycrystal at 0 K. They say how a perfect crystal gives at first, and nothing of when it yields or breaks. Our DFT code, VASP or ABINIT gives the forces and stresses, and our own scripts fit the constants to them. Outside our DFT code they also relax the atoms, and they correct VASP's stress for its cutoff."}, "notes": ["Our DFT code strained the relaxed crystal, in revPBE."], "caution": "Some of these results are doubtful; see the notes after them.", "structure": {"cell": {"a": 3.636, "c": 24.272}, "sites": [["As", "6c", 0, 0, 0.1953]], "relaxed_in": "revPBE", "starting_structure": "a measured one from the Crystallography Open Database"}, "values": {"bulk_modulus_in_GPa": null, "shear_modulus_in_GPa": null, "Young's_modulus_in_GPa": null}, "notes_on_the_results": {"notes": ["Elastic constants in GPa (atoms relaxed under strains of about 1%, x along a and y in the plane of a and b): C₁₁ = 61.9, C₁₂ = 10.8, C₁₃ = 0.0, C₃₃ = −0.1, C₄₄ = 0.2, C₁₄ = 0.0.", "No moduli are given, since the strain ε₃ costs too little to tell whether the crystal is mechanically stable."], "on_the_method": {"caveats": ["Its layers, chains or molecules are all but unbound in this functional, so its volume probably depends on where the relaxation stopped."]}}, "run_times": {"this_calculation": ["Our DFT code, revPBE relaxation in a fixed cell for the elastic constants, 4 runs (2 atoms, 242 k-points): from 5 s (3 steps) to 15 s (4 steps) on 4 vCPUs, summing to 34 s."]}}